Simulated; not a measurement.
{"material": "amorphous SiO₂/largely crystalline HfO₂ with an oxide layer of Sr", "family": "dipole layers between amorphous silica and largely crystalline hafnia", "design": {"dopant": "Sr", "codopant": null, "share": 50}, "added_cations_1e14_per_cm2": {"Sr": 7.26}, "method": "Learned potentials made this structure. NEP89 quenched the two films, and PET-MAD relaxed them, and then, with every mass set to 25 u, melted the middle of the stack at 5000 K, held it at 3200 K for 4.5 ps, cooled it to 1400 K in 9 ps and then to 100 K, and relaxed it. r²SCAN at 500 eV (PAW, Γ point, dipole correction) then relaxed it for up to 12 steps, towards 0.12 eV/Å. Atoms tagged 0 stayed where the potentials put them, and those tagged 2 moved as one body. The undoped stacks' and crystalline oxides' values were calculated beforehand in the DFT code, with the same PAW files. A threshold shift is the vacuum step of a blank, which is the same stack with a layer of HfO₂, less this stack's.", "check_against_measurements": "This method missed its check: for six elements, differences between mean shifts were 0.32 V off, where 0.25 was allowed and predicting no change gives 0.44. That supports a large change's direction, and not its size. The other quantities are unchecked. Measured with Sr alone, in other stacks: the most negative of five caps of unknown dose (Kirsch et al., Applied Physics Letters, 2008), whose shifts were 0.25 to 0.6 V in size (Sivasubramani et al., VLSI Symposium 2007).", "limits": "There is no silicon channel, gate metal or fixed charge, and the layer was put at the interface by hand. The potentials have no explicit long-range electrostatics. PET-MAD's energies favour large dipoles more than r²SCAN's do, so it probably exaggerates differences between layers. The slab's free faces can set its gap. The melt's height is fixed by an assumed volume for each oxide, which the added thickness mostly repeats.", "note": "This is one small glass. Its step scatters from glass to glass by 0.6 to 1.2 V, depending on the layer, so only the mean of many is a prediction. A state's shares are as the DFT code divides it among the atoms, and another division would give other shares.", "zero_of_the_shifts": "The blank only adds HfO₂ to HfO₂, which should shift nothing, yet its vacuum step lies 0.26 ± 0.05 V from that of the stack with no layer, for an unknown cause. So the zero of these shifts is unsure by about that much, and those from the blank were mostly more negative than the measured ones.", "threshold_shift_of_all_cells_V": {"mean": -1.185, "standard_error": 0.085, "cells": 127, "mean_from_the_stack_with_no_layer": -0.909}, "r2SCAN": {"vacuum_step_hafnia_less_silica_eV": -0.871, "slab_gap_eV": 4.41, "highest_filled_state_shares": {"Si": 0.0, "O": 0.95, "Hf": 0.03, "Sr": 0.02}, "lowest_empty_state_shares": {"Si": 0.04, "O": 0.55, "Hf": 0.35, "Sr": 0.07}, "threshold_shift_V": -1.531, "largest_force_left_eV_per_angstrom": 0.105, "dopants": {"Sr": {"effective_coordination_number": 5.3, "oxygen_bond_angstrom": 2.522, "share_of_its_oxygens_on_Si": 0.52, "share_of_its_oxygens_on_Hf": 0.52}}, "Si_O_Si_bridges": 43, "oxygens_on_one_Si": 10, "O_O_bonds": 0}, "structure_from_the_learned_potentials": {"cell_angstrom": [10.5, 10.5, 29.0], "elements": "Si O O O O O Si Si Si O O Si O O O O Si O Si O O Si Si O O O Si O O Si O O Si Si O Si O Si O O Si Si Si O O O O O Si O O O O O O O O O Si O O O Si O Si O Si O O O Si O Hf Hf Hf O O O O O O O O O O O O Hf Hf Hf O O Hf Hf Hf O Hf Hf O Hf Hf O O O O O Hf O O O Hf Hf O Hf O O O Hf O Hf O O O O O O O O Hf O O O O O O Hf Hf Hf O Hf O O O O Sr Sr O O O Sr O Sr Sr O Sr Sr Sr O O O", "tags": "1110001011101001010110000001010001111000110010010101001010110110100101012222112221122111111211222121212111221111211122122111122222122121222111221111111111111111", "positions_angstrom": [[9.965, 5.972, 10.928], [9.293, 4.98, 9.751], [6.527, 0.799, 10.552], [1.648, 9.165, 5.602], [3.771, 7.743, 5.225], [7.476, 1.032, 5.866], [5.681, 1.31, 11.87], [8.667, 5.42, 8.279], [6.972, 2.89, 14.289], [0.627, 2.483, 11.715], [6.368, 4.256, 10.582], [5.131, 8.196, 6.012], [9.355, 8.679, 14.318], [7.151, 5.95, 8.159], [3.136, 3.356, 7.168], [4.496, 9.763, 10.015], [9.757, 3.975, 6.256], [9.586, 5.307, 12.336], [4.71, 3.02, 7.14], [3.764, 4.672, 10.719], [1.901, 4.571, 9.073], [0.182, 9.459, 6.218], [2.316, 7.725, 5.921], [6.136, 0.165, 7.888], [9.752, 8.157, 5.881], [8.655, 4.036, 7.445], [6.038, 0.501, 6.328], [2.336, 0.364, 11.338], [9.465, 2.635, 5.451], [2.515, 5.581, 10.141], [4.958, 1.707, 6.202], [1.26, 6.576, 5.502], [10.224, 6.617, 6.066], [3.658, 9.903, 11.429], [6.836, 4.32, 13.597], [5.015, 3.561, 10.194], [0.201, 0.143, 12.824], [5.891, 5.716, 7.17], [1.317, 1.88, 8.469], [0.708, 3.971, 6.973], [6.054, 10.137, 9.465], [2.108, 7.968, 13.319], [0.189, 0.71, 8.628], [9.818, 6.382, 7.638], [0.654, 8.116, 12.534], [0.458, 9.828, 7.794], [9.933, 0.17, 5.503], [6.737, 1.819, 12.983], [9.016, 1.282, 6.219], [2.594, 6.469, 13.684], [6.062, 6.858, 5.996], [10.448, 0.412, 10.176], [9.345, 1.273, 7.84], [4.539, 5.926, 8.061], [3.244, 8.56, 12.226], [2.402, 7.455, 7.531], [9.194, 7.333, 10.488], [9.585, 5.311, 5.328], [0.775, 0.931, 11.485], [3.217, 7.042, 9.838], [4.741, 8.423, 7.582], [8.699, 9.342, 11.873], [9.932, 9.171, 12.921], [5.104, 2.772, 8.684], [7.879, 8.173, 11.068], [5.697, 9.625, 5.505], [1.774, 3.389, 8.039], [1.147, 5.921, 10.966], [5.662, 4.224, 6.57], [8.472, 2.695, 14.82], [3.788, 7.325, 8.338], [7.041, 8.88, 9.806], [4.475, 4.584, 23.336], [7.975, 9.837, 23.354], [6.225, 1.92, 22.239], [7.975, 0.805, 21.961], [2.763, 7.635, 20.105], [5.79, 4.876, 19.345], [6.227, 8.542, 23.723], [4.476, 3.331, 21.751], [7.979, 8.586, 21.768], [3.422, 3.332, 14.149], [3.233, 1.223, 16.294], [6.223, 5.732, 23.768], [6.222, 0.486, 23.775], [6.3, 7.721, 20.062], [9.668, 0.779, 16.767], [4.087, 3.111, 15.922], [4.494, 8.495, 19.547], [9.594, 5.981, 18.014], [8.111, 2.517, 18.112], [4.475, 0.804, 21.954], [5.913, 6.032, 17.295], [0.946, 3.467, 19.68], [4.475, 9.838, 23.35], [0.975, 0.805, 21.954], [0.975, 4.586, 23.341], [7.609, 3.798, 19.544], [4.477, 8.584, 21.767], [9.295, 0.908, 18.704], [7.974, 4.584, 23.339], [2.542, 4.634, 19.494], [2.725, 0.488, 23.772], [0.91, 2.309, 18.014], [7.594, 10.305, 18.87], [10.102, 4.834, 16.455], [2.727, 7.174, 22.248], [9.722, 3.292, 23.714], [9.834, 2.083, 20.21], [0.794, 7.212, 17.833], [4.284, 3.663, 19.701], [0.946, 8.36, 19.527], [9.728, 8.544, 23.724], [8.144, 8.525, 19.55], [8.51, 7.737, 17.745], [4.221, 2.588, 18.051], [7.976, 6.06, 21.956], [9.724, 1.923, 22.243], [7.706, 5.208, 17.925], [9.727, 7.175, 22.249], [2.727, 5.733, 23.769], [4.658, 7.538, 17.818], [6.284, 6.536, 15.506], [9.736, 7.204, 20.079], [2.634, 2.036, 20.1], [2.726, 3.293, 23.706], [0.97, 3.332, 21.757], [9.726, 0.488, 23.775], [2.725, 1.921, 22.237], [7.975, 3.332, 21.754], [4.304, 4.958, 16.679], [9.725, 5.733, 23.769], [0.977, 6.057, 21.955], [4.306, 10.325, 18.88], [0.976, 8.583, 21.767], [9.965, 2.768, 16.174], [0.975, 9.839, 23.35], [6.226, 7.175, 22.247], [6.224, 3.29, 23.708], [2.71, 1.007, 18.241], [6.19, 2.39, 20.096], [0.834, 2.579, 14.916], [4.476, 6.057, 21.95], [2.725, 8.545, 23.721], [1.348, 4.271, 13.253], [2.785, 6.88, 16.33], [6.973, 7.291, 12.043], [5.934, 2.491, 15.493], [4.641, 2.396, 11.283], [5.14, 5.788, 12.738], [2.042, 8.841, 14.697], [8.41, 3.3, 11.483], [10.46, 9.116, 16.319], [9.909, 9.702, 19.632], [2.365, 0.896, 14.142], [8.208, 6.432, 14.166], [6.094, 1.087, 17.681], [1.66, 9.798, 18.286], [9.739, 4.569, 19.458], [4.698, 0.155, 12.475]]}, "structure_after_r2SCAN": {"cell_angstrom": [10.5, 10.5, 29.0], "elements": "Si O O O O O Si Si Si O O Si O O O O Si O Si O O Si Si O O O Si O O Si O O Si Si O Si O Si O O Si Si Si O O O O O Si O O O O O O O O O Si O O O Si O Si O Si O O O Si O Hf Hf Hf O O O O O O O O O O O O Hf Hf Hf O O Hf Hf Hf O Hf Hf O Hf Hf O O O O O Hf O O O Hf Hf O Hf O O O Hf O Hf O O O O O O O O Hf O O O O O O Hf Hf Hf O Hf O O O O Sr Sr O O O Sr O Sr Sr O Sr Sr Sr O O O", "tags": "1110001011101001010110000001010001111000110010010101001010110110100101012222112221122111111211222121212111221111211122122111122222122121222111221111111111111111", "positions_angstrom": [[10.016, 6.048, 10.876], [9.335, 5.021, 9.736], [6.588, 0.838, 10.535], [1.648, 9.165, 5.602], [3.771, 7.743, 5.225], [7.476, 1.032, 5.866], [5.756, 1.38, 11.843], [8.667, 5.42, 8.279], [7.06, 3.075, 14.169], [0.728, 2.57, 11.656], [6.461, 4.262, 10.463], [5.131, 8.196, 6.012], [9.428, 8.744, 14.218], [7.151, 5.95, 8.159], [3.136, 3.356, 7.168], [4.543, 9.829, 9.988], [9.757, 3.975, 6.256], [9.651, 5.408, 12.294], [4.71, 3.02, 7.14], [3.831, 4.719, 10.682], [1.922, 4.559, 9.085], [0.182, 9.459, 6.218], [2.316, 7.725, 5.921], [6.136, 0.165, 7.888], [9.752, 8.157, 5.881], [8.655, 4.036, 7.445], [6.038, 0.501, 6.328], [2.386, 0.435, 11.31], [9.465, 2.635, 5.451], [2.562, 5.594, 10.117], [4.958, 1.707, 6.202], [1.26, 6.576, 5.502], [10.224, 6.617, 6.066], [3.72, 9.991, 11.396], [6.916, 4.464, 13.415], [5.07, 3.609, 10.171], [0.223, 0.264, 12.797], [5.891, 5.716, 7.17], [1.317, 1.88, 8.469], [0.708, 3.971, 6.973], [6.101, 10.177, 9.46], [2.146, 8.143, 13.231], [0.189, 0.71, 8.628], [9.818, 6.382, 7.638], [0.721, 8.261, 12.4], [0.458, 9.828, 7.794], [9.933, 0.17, 5.503], [6.804, 1.915, 12.95], [9.016, 1.282, 6.219], [2.596, 6.657, 13.671], [6.062, 6.858, 5.996], [10.475, 0.445, 10.18], [9.345, 1.273, 7.84], [4.539, 5.926, 8.061], [3.326, 8.628, 12.151], [2.402, 7.455, 7.531], [9.254, 7.402, 10.421], [9.585, 5.311, 5.328], [0.825, 1.013, 11.451], [3.243, 7.071, 9.836], [4.741, 8.423, 7.582], [8.752, 9.436, 11.784], [9.983, 9.273, 12.83], [5.104, 2.772, 8.684], [7.942, 8.237, 11.019], [5.697, 9.625, 5.505], [1.774, 3.389, 8.039], [1.191, 5.981, 10.914], [5.662, 4.224, 6.57], [8.578, 2.938, 14.667], [3.788, 7.325, 8.338], [7.087, 8.917, 9.759], [4.594, 5.016, 23.114], [8.094, 10.268, 23.133], [6.344, 2.351, 22.018], [8.094, 1.236, 21.74], [2.88, 8.018, 19.881], [5.901, 5.263, 19.113], [6.346, 8.974, 23.502], [4.595, 3.763, 21.53], [8.098, 9.018, 21.547], [3.575, 3.666, 13.971], [3.325, 1.555, 16.12], [6.342, 6.163, 23.547], [6.341, 0.917, 23.554], [6.413, 8.097, 19.843], [9.768, 1.116, 16.604], [4.173, 3.429, 15.762], [4.608, 8.869, 19.334], [9.688, 6.36, 17.776], [8.249, 2.903, 17.891], [4.594, 1.235, 21.732], [5.978, 6.375, 17.093], [1.064, 3.865, 19.463], [4.594, 10.27, 23.129], [1.094, 1.237, 21.733], [1.094, 5.017, 23.12], [7.736, 4.189, 19.313], [4.597, 9.015, 21.546], [9.404, 1.276, 18.533], [8.093, 5.015, 23.118], [2.652, 5.032, 19.247], [2.844, 0.92, 23.55], [1.01, 2.698, 17.799], [7.704, 10.686, 18.706], [10.178, 5.202, 16.202], [2.846, 7.606, 22.027], [9.841, 3.724, 23.493], [9.946, 2.502, 19.992], [0.876, 7.585, 17.63], [4.39, 4.062, 19.478], [1.055, 8.735, 19.325], [9.847, 8.976, 23.503], [8.251, 8.905, 19.348], [8.597, 8.11, 17.532], [4.325, 2.924, 17.871], [8.095, 6.491, 21.734], [9.844, 2.354, 22.022], [7.805, 5.58, 17.668], [9.846, 7.607, 22.028], [2.846, 6.164, 23.548], [4.778, 7.923, 17.593], [6.257, 6.732, 15.241], [9.842, 7.596, 19.862], [2.733, 2.443, 19.886], [2.846, 3.724, 23.485], [1.09, 3.764, 21.536], [9.845, 0.919, 23.554], [2.844, 2.353, 22.016], [8.094, 3.764, 21.533], [4.37, 5.266, 16.569], [9.844, 6.164, 23.548], [1.096, 6.488, 21.734], [4.404, 10.695, 18.684], [1.095, 9.014, 21.546], [10.077, 3.094, 16.028], [1.094, 10.271, 23.129], [6.345, 7.606, 22.026], [6.343, 3.722, 23.487], [2.808, 1.369, 18.057], [6.316, 2.798, 19.866], [0.958, 2.837, 14.796], [4.596, 6.489, 21.729], [2.844, 8.976, 23.5], [1.424, 4.481, 13.149], [2.842, 7.177, 16.208], [7.063, 7.36, 12.007], [6.019, 2.774, 15.385], [4.702, 2.455, 11.272], [5.169, 5.999, 12.833], [2.085, 9.097, 14.549], [8.47, 3.398, 11.47], [10.511, 9.454, 16.145], [10.022, 10.077, 19.425], [2.465, 1.138, 14.008], [8.338, 6.489, 14.138], [6.202, 1.452, 17.536], [1.756, 10.171, 18.081], [9.859, 4.971, 19.219], [4.761, 0.232, 12.448]]}, "run_times": ["melt and quench of 2 cells with the learned potential PET-MAD, 64 runs (160 atoms): 2,060 to 5,392 s each on 4 vCPUs (AMD EPYC, Intel Xeon).", "r²SCAN relaxation, 127 runs (160 atoms): 83 to 706 s each on 16 vCPUs (AMD EPYC, Intel Xeon).", "HSE06 single point, 4 runs (160 atoms): 406 to 810 s each on 16 vCPUs (AMD EPYC, Intel Xeon)."]}